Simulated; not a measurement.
{"formula": "Eu3S4", "space_group": "I-43d", "property": "Bader charges", "method": {"name": "r²SCAN, with Bader's analysis of the density", "program": "our DFT code", "known_error": "In our tests on over 100 crystals, our DFT code's and VASP's mean charges of an element differed by 0.01 e in the median, and by about 0.3 e at most, in perchlorates, where our DFT code's match a calculation with all the electrons."}, "notes": ["A Bader charge is not an oxidation state: in a salt it's usually smaller, and in an alloy it also counts how the atoms share the space.", "Our own script averages the atoms' charges, and gives any maximum of the density on a bond between two like atoms of a non-metal or metalloid to those atoms.", "Electrons between the atoms, as in an electride, count as an atom's unless the density has a maximum there.", "The remaining notes are on the crystal's structure and ground state.", "r²SCAN can make the volume of a compound of divalent Eu 5% too small.", "r²SCAN can choose the wrong magnetic order in a metal."], "caution": "The crystal's structure or ground state is in some doubt; see the notes after the results.", "structure": {"cell": {"a": 8.576}, "sites": [["Eu", "12a", 0.375, 0, 0.25], ["S", "16c", 0.0724, 0.0724, 0.0724]], "relaxed_in": "r²SCAN", "starting_structure": "a measured one from the Crystallography Open Database"}, "values": {"mean_charges_e": {"Eu": 1.68, "S": -1.26}, "mean_basin_volumes_Å3": {"Eu": 17.8, "S": 26.1}}, "ground_state": {"method": "r²SCAN", "program": "our DFT code", "energy_above_hull_meV_per_atom": 0, "magnetic_order": "ferromagnetic"}, "notes_on_the_results": {"notes": ["The remaining notes are on the crystal's structure and ground state.", "Learned potentials relaxed some other structures of this formula and put them higher, and DFT didn't calculate them, so one may still be lower.", "r²SCAN puts europium's filled 4f states too high, which often closes a gap, and then makes its magnetic order unreliable. In that functional the crystal's electrons nearly fill whole bands, so the real one may well be a semiconductor."]}, "run_times": {"this_property": ["Our DFT code, r²SCAN single point with Bader charges (14 atoms, 7×7×7 k-mesh, spin-polarised): 41 s on 16 vCPUs (AMD EPYC)."]}}